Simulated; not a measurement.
{"title": "Ru dissolved in Zr", "series": ["Guests in Zr, between the sites", "Guests in Zr, on the host's site", "Ru in elemental metals, between the sites", "Ru in elemental metals, on the host's site"], "method": "Plane-wave PAW DFT in our DFT code, in a neutral periodic cell of the ideal crystal, of fixed size, at 0 K, with no zero-point energy or spin–orbit coupling. The learned potential PET-MAD-S 1.6 proposed starting structures, and gives none of the values. r²SCAN relaxed them with quicker settings: a 2×2×2 k-mesh, a smearing of 0.2 eV, coarser grids, larger cores for a host's late metals, and plane waves that fade out around 390 eV. r²SCAN's energies are single points at those structures, on a 5×5×4 mesh (interpolated from a coarser one) with that cutoff at 450 eV and a search for lower electronic and magnetic states, and are extrapolated from a smearing of 0.1 eV to none. PBEsol, RPBE and optB86b-vdW gave single points on the coarse mesh, with spin only where r²SCAN has moments and with those structures stretched to each one's own lattice, and take r²SCAN's correction for the mesh.", "definitions": "A solution energy is that of putting one guest atom in the crystal, and is positive where that costs energy. The guest comes from hexagonal close-packed Ru. A removed host atom joins the host. A relaxation volume is by how much the defect would swell the crystal at a fixed shape (which the bulk modulus also assumes), from the cell's pressure. The strain energy is roughly what that swelling would take off the solution energy, and hasn't been taken off. A route's highest saddle includes the making of any vacancy, and so is its activation energy in equilibrium, along its easiest direction. Routes and sites that aren't listed aren't compared, and may be lower.", "known_errors": "These solution energies haven't been checked against measurements. Fast diffusers' activation energies in Ti and Zr were on average 24% off the measured ones. That misses our mark for the values. In metals, solutes' activation energies by vacancies were on average 6% off the measured ones, and their differences 74%. That misses our mark for the differences. In tests, a final mesh 1.6 times as dense moved 9 solution energies by 0.03 eV on average (0.9% of their size, and 0.06 eV at most). Cells of twice the size moved 15 solution energies by 0.05 eV on average (1.4% of their size, and 0.19 eV at most). VASP in our DFT code's place moved 9 solution energies by 0.01 eV on average (0.3% of their size, and 0.03 eV at most).", "host": {"name": "Zr", "structure": "hexagonal close-packed", "space_group": "P6_3/mmc (194)", "r²SCAN lattice constants, Å": [3.245, 3.245, 5.155], "r²SCAN bulk modulus, GPa": 95, "supercell": "96 sites, at least 12.98 Å from their images"}, "sites": {"on the Zr site": {"solution energy, eV": {"r²SCAN": 0.17, "PBEsol": 0.22, "RPBE": 0.12, "optB86b-vdW": 0.15}, "agreement": "r²SCAN, PBEsol, RPBE and optB86b-vdW put it from 0.12 to 0.22 eV, a spread of 59% of r²SCAN's value.", "in r²SCAN": {"guest's nearest atoms' distances, Å": {"Zr": [2.65, 2.65, 2.94, 2.94, 2.96, 2.96, 3.33, 3.34]}, "guest's moment, μB": 0.0, "relaxation volume, Å³": -10.8, "those distances in the perfect crystal, Å": {"Zr": [3.19, 3.19, 3.19, 3.19, 3.19, 3.19, 3.24, 3.24, 3.24, 3.24, 3.24, 3.24]}, "guest's distance from the site, Å": 0.77, "largest move of a host atom, Å": 0.12, "strain energy of the fixed cell, eV": 0.02, "atoms around the guest (x y z from it, Å)": "Zr -1.60 -2.11 0.01; Zr 1.61 -2.11 0.01; Zr 1.59 -0.12 -2.47; Zr -1.58 -0.12 -2.48; Zr -1.58 -0.12 2.49; Zr 1.59 -0.12 2.49; Zr -3.23 0.81 0.01; Zr 3.24 0.81 0.01"}}, "added, as an interstitial": {"solution energy, eV": {"r²SCAN": 0.72, "PBEsol": 0.86, "RPBE": 0.8, "optB86b-vdW": 0.82}, "agreement": "r²SCAN, PBEsol, RPBE and optB86b-vdW put it from 0.72 to 0.86 eV, a spread of 19% of r²SCAN's value.", "in r²SCAN": {"form": "The guest lies off the sites, 1.59 Å from the nearest. Empty or shared sites: Zr (1.6 Å from the guest), Zr (1.6 Å from the guest). An atom of Zr lies off the sites, 2.37 Å from the guest. An atom of Zr lies off the sites, 2.37 Å from the guest.", "guest's nearest atoms' distances, Å": {"Zr": [2.37, 2.37, 2.75, 2.75, 2.75, 2.75]}, "guest's moment, μB": 0.0, "relaxation volume, Å³": 17.1, "atoms around the guest (x y z from it, Å)": "Zr 1.33 -0.77 1.81; Zr -1.34 0.77 -1.80; Zr 2.43 0.47 -1.18; Zr 0.81 -2.34 -1.18; Zr -0.81 2.34 1.19; Zr -2.43 -0.47 1.19; Zr 0.74 3.21 -1.34; Zr -2.41 -2.25 -1.34", "strain energy of the fixed cell, eV": 0.04}}}, "compared": {"lowest of these sites": {"r²SCAN": "Zr site", "PBEsol": "Zr site", "RPBE": "Zr site", "optB86b-vdW": "Zr site"}, "each route's highest saddle over the guest on its lowest site, eV": {"as an interstitial": {"r²SCAN": 0.81, "PBEsol": 0.9, "RPBE": 0.98, "optB86b-vdW": 0.95}, "by vacancies": {"r²SCAN": 2.94, "PBEsol": 2.83, "RPBE": 2.62, "optB86b-vdW": 2.79}}, "lowest of these routes": {"r²SCAN": "as an interstitial", "PBEsol": "as an interstitial", "RPBE": "as an interstitial", "optB86b-vdW": "as an interstitial"}}, "run_times": ["r²SCAN relaxation of the perfect supercell, in our DFT code (96 atoms): 91 s on 16 vCPUs (AMD EPYC).", "r²SCAN single points at the full cutoff, on the fine mesh with a search for lower electronic states, and on the coarse mesh, in our DFT code, 6 runs (96 to 97 atoms): 710 to 1,548 s each on 16 vCPUs (AMD EPYC, Intel Xeon).", "single points in PBEsol, RPBE, optB86b-vdW, in our DFT code, 3 runs (96 to 97 atoms): 165 to 1,246 s each on 8 vCPUs (AMD EPYC).", "relaxations of a reference crystal or molecule in each functional, in our DFT code, 4 runs (2 atoms): 6 to 15 s each on 8 vCPUs (AMD EPYC).", "a search for single sites' forms with the learned potential PET-MAD-S 1.6, which only proposes structures (96 atoms): 105 s on 4 vCPUs (AMD EPYC).", "r²SCAN relaxations of one site, in our DFT code (96 atoms): 846 s on 8 vCPUs (AMD EPYC).", "a search for forms and paths with the learned potential PET-MAD-S 1.6, which only proposes structures (97 atoms): 1,028 s on 8 vCPUs (AMD EPYC).", "a stretch of the search for the lowest path, which is many r²SCAN relaxations and elastic bands, in our DFT code, 9 runs (97 atoms): 1,807 to 4,686 s each on 16 vCPUs (AMD EPYC, Intel Xeon)."]}